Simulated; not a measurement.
{"formula": "K2AgP", "space_group": "Cmcm", "property": "band gap", "method": {"name": "HSE06, without phonons or spin–orbit coupling, but for the values that name the coupling", "program": "dft", "known_error": "In our tests on 80 compounds of Cu or Ag, HSE06 missed the measured gap by 0.35 eV on average, and was usually too narrow."}, "notes": ["Coordinates of k are in the reciprocal axes of the conventional cell."], "values": {"band_gap_eV": 1.83, "gap_type": "indirect", "valence_top_at": "zone-boundary point k = (1, 0, 0)", "conduction_bottom_at": "Γ", "least_direct_gap_eV": 1.95, "least_direct_gap_at": "Γ", "band_gap_with_spin_orbit_eV": 1.82}, "structure": {"cell": {"a": 9.729, "b": 7.679, "c": 5.873}, "sites": [["K", "8g", 0.1704, 0.3605, 0.25], ["Ag", "4a", 0, 0, 0], ["P", "4c", 0, 0.7458, 0.25]], "relaxed_in": "r²SCAN+rVV10", "starting_structure": "a measured one from the Crystallography Open Database"}, "ground_state": {"method": "r²SCAN+rVV10", "program": "dft", "energy_above_hull_meV_per_atom": 0, "band_gap_eV": 1.44, "magnetic_order": "none"}, "notes_on_the_results": {"notes": ["The gap with spin–orbit coupling is HSE06's, less the 0.01 eV that the coupling takes from the gap in r²SCAN on this structure."]}, "run_times": {"this_property": ["HSE06 single point with band energies (8 atoms, 105 k-points, bands at 5 k-points): 31 s on 16 vCPUs (Intel Xeon).", "r²SCAN single point, 2 runs (8 atoms): 6 s (48 k-points) and 10 s (180 k-points) on 4 vCPUs (AMD EPYC).", "r²SCAN single point with band energies, 2 runs (8 atoms, 48 k-points): 6 s (bands at 8 k-points) and 13 s (bands at 70 k-points) on 4 vCPUs.", "r²SCAN+SOC single point with band energies (8 atoms, 48 k-points, with a search for the band edges over many further k-points): 8 s on 16 vCPUs (AMD EPYC).", "Together these used 13 vCPU-minutes.", "Of these, the runs added for a study of the band edges with spin–orbit coupling (methods run: r²SCAN, r²SCAN+SOC) used 4.5 vCPU-minutes.", "A calculation may also rest on runs that weren't added for it."]}}